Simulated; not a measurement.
{"formula": "SrMg11Zn", "space_group": "C2/m", "property": "relaxed structure and formation energy", "method": {"name": "r²SCAN", "program": "dft", "known_error": "On alloys and other crystals with few anions or none in our tests, it missed measured formation enthalpies by 0.05 eV per atom and volumes by 1.5% on average. Its competing phases and elements may have used any of our builds. Put on one zero, their energies agreed within 0.13 meV per atom in nine of ten, but about one magnetic run in fifty ended in another state."}, "notes": ["A learned potential took the relaxation's first steps, and DFT finished it. No distortion of lower symmetry was looked for, except any that an order of spins or orbitals brings, so the crystal may be unstable against one.", "The hull is built from a list of measured and predicted phases of these elements, in the same method. Most of those were relaxed by a learned potential and then loosely by DFT, which in a few left the potential's cell as it was.", "The states at the Fermi level are averaged over about 0.1 eV.", "A label such as Mg1 counts that element's sites, in the structure's order.", "The formation energy is relative to fcc Sr (ferromagnetic in r²SCAN, unlike the real metal; the moments lower that metal by about 8 meV per Sr atom), hcp Mg and hcp Zn.", "Our list of phases has no other structure of this formula, so none was compared."], "values": {"formation_energy_eV_per_atom": -0.051, "energy_above_hull_meV_per_atom": 12, "cohesive_energy_eV_per_atom": 1.75, "band_gap_eV": 0.0, "states_at_fermi_level_per_eV_per_atom": 0.36, "unenhanced_sommerfeld_coefficient_mJ_per_K2_per_mol_of_atoms": 0.86, "density_g_per_cm3": 2.26, "volume_Å3_per_atom": 23.81, "magnetic_order": "none", "dimensions_of_bonding": 3, "is_polar": false, "nearest_neighbours_Å": {"Mg–Zn": 2.87, "Mg–Mg": 2.9, "Sr–Mg": 3.66}, "neighbours": {"Sr": "18 Mg at 3.66 to 3.93 Å and 2 Zn at 3.97 Å", "Mg1": "2 Zn at 2.90 Å, 8 Mg (4 at 2.98 and 4 at 3.10 Å) and 2 Sr at 3.90 Å [icosahedron]", "Mg2": "10 Mg at 2.90 to 3.21 Å and 2 Sr at 3.93 Å [icosahedron]", "Mg3": "1 Zn at 2.87 Å, 9 Mg at 2.98 to 3.33 Å and 2 Sr at 3.67 and 3.69 Å [distorted icosahedron]", "Mg4": "12 Mg at 3.02 to 3.64 Å, 1 Zn at 3.14 Å and 1 Sr at 3.66 Å", "Zn": "10 Mg (4 at 2.87, 2 at 2.90 and 4 at 3.14 Å) and 2 Sr at 3.97 Å [icosahedron]"}, "lowest_mixture_of_other_formulas": [{"formula": "SrMg9Zn2", "space_group": "I4_1/amd", "share_of_atoms": 0.462, "formation_energy_eV_per_atom": -0.096, "structure_is_from": "Alexandria"}, {"formula": "Sr2Mg17", "space_group": "P6_3/mmc", "share_of_atoms": 0.365, "formation_energy_eV_per_atom": -0.053, "structure_is_from": "the Materials Project"}, {"formula": "Mg", "share_of_atoms": 0.173}], "energy_above_that_mixture_meV_per_atom": 12}, "structure": {"cell": {"a": 5.805, "b": 14.594, "c": 7.795, "beta": 110.38}, "sites": [["Sr", "2a", 0, 0, 0], ["Mg", "2c", 0, 0, 0.5], ["Mg", "4e", 0.25, 0.25, 0], ["Mg", "8j", 0.102, 0.3934, 0.2248], ["Mg", "8j", 0.1762, 0.175, 0.358], ["Zn", "2d", 0, 0.5, 0.5]], "relaxed_in": "r²SCAN", "before_relaxation": {"source": "a calculated one from the Alexandria database", "space_group": "C2/m", "cell": {"a": 5.902, "b": 14.572, "c": 7.823, "beta": 111}, "sites": [["Sr", "2a", 0, 0, 0], ["Mg", "2c", 0, 0, 0.5], ["Mg", "4e", 0.25, 0.25, 0], ["Mg", "8j", 0.1028, 0.393, 0.2247], ["Mg", "8j", 0.179, 0.1747, 0.3586], ["Zn", "2d", 0, 0.5, 0.5]]}}, "notes_on_the_results": {"notes": ["The relaxed crystal is itself among the listed phases, one from Alexandria.", "No moments survive from a start with parallel spins."]}, "run_times": {"relaxation_and_ground_state": ["The learned potential PET-MAD, first guess at the structure, which DFT may not use (13 atoms): 15 s on 4 vCPUs (AMD EPYC).", "r²SCAN single point, 2 runs (13 atoms): 14 s (108 k-points, light settings) and 22 s (36 k-points, spin-polarised) on 4 vCPUs (AMD EPYC).", "r²SCAN single point, 2 runs (13 atoms): 10 s (108 k-points, spin-polarised, light settings) and 16 s (375 k-points) on 16 vCPUs (AMD EPYC).", "r²SCAN relaxation (13 atoms, 160 k-points, 4 steps): 16 s on 16 vCPUs (AMD EPYC).", "r²SCAN single point with band energies (13 atoms, 192 k-points, bands at 243 k-points): 16 s on 16 vCPUs (AMD EPYC).", "Together these used 19 vCPU-minutes."]}}